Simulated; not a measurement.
{"formula": "Hf3Zr3AlSb2", "space_group": "P-62m", "property": "orbital make-up of the electronic states", "method": {"name": "r²SCAN, with Löwdin's projections of the states", "program": "our DFT code", "known_error": "In our tests on 61 crystals, our DFT code and VASP agreed within 0.05 eV on a centre and 1 point on a share nine times in ten, but another choice of orbitals often changes a share by 10 to 60% of itself, and typically moves a centre by 0.1 eV, or by 0.3 for an early metal's d and 0.7 for a metal's p."}, "notes": ["Our DFT code projects the states on free atoms' orbitals, made orthogonal by Löwdin's method, and our own script averages over energy, so counts and shares are approximate.", "A shell's centre is the mean energy of the middle 80% of its filled states, over all its element's atoms, and its marks are the means around their 10% and 90% points. Its count includes its share of the bonds, so a formally empty shell has one too.", "Energies are from the Fermi level, and states are counted down to −17 eV. A shell may have gaps between its marks, so its centre is a mean and needn't be a level. Weight in a distant band can pull a mark far out, and the centre too.", "Densities of states are of both spins, and are converged to about 5%, except beside narrow peaks and in dips. Those at the Fermi level are averaged over about 0.1 eV, so beside a steep edge they take in its tail.", "The rest of the states lies in shells that aren't named, such as most elements' outer s, or in no orbital, as between the atoms. Most metals' empty p shells aren't projected on, so their neighbours' counts and shares take in part of that weight.", "These states are calculated without spin–orbit coupling, which would split Hf 5d and Sb 5p."], "values": {"filled_shells": {"Hf 5d": {"electrons_per_atom": 3.1, "centre_eV": -1.7, "lower_mark_eV": -4.8, "upper_mark_eV": -0.5}, "Zr 4d": {"electrons_per_atom": 3.1, "centre_eV": -1.66, "lower_mark_eV": -4.9, "upper_mark_eV": -0.4}, "Al 3p": {"electrons_per_atom": 2.4, "centre_eV": -2.22, "lower_mark_eV": -4.6, "upper_mark_eV": -0.9}, "Sb 5s": {"electrons_per_atom": 1.4, "centre_eV": -10.35, "lower_mark_eV": -10.9, "upper_mark_eV": -8.4}, "Sb 5p": {"electrons_per_atom": 3.7, "centre_eV": -3.67, "lower_mark_eV": -5.1, "upper_mark_eV": -1.9}}, "states_at_the_fermi_level_per_eV_per_atom": 0.31, "mean_states_per_eV_per_atom_in_ranges_from_the_fermi_level": {"−1.5 to 0 eV": 0.98, "−0.3 to 0 eV": 0.44, "0 to 0.3 eV": 0.26, "0 to 1.5 eV": 0.66}, "shares_at_the_fermi_level_percent": {"Zr 4d": 55, "Hf 5d": 34, "Sb 5p": 4, "Al 3p": 3, "the rest": 4}, "states_at_the_fermi_level_per_eV_per_atom_of_its_element": {"Hf 5d": 0.31, "Zr 4d": 0.51, "Al 3p": 0.07, "Sb 5s": 0.001, "Sb 5p": 0.053}}, "structure": {"cell": {"a": 7.532, "c": 3.993}, "sites": [["Hf", "3f", 0.2405, 0, 0], ["Zr", "3g", 0.5987, 0, 0.5], ["Al", "1b", 0, 0, 0.5], ["Sb", "2c", "1/3", "2/3", 0]], "relaxed_in": "r²SCAN", "starting_structure": "a calculated one from the Open Quantum Materials Database"}, "ground_state": {"method": "r²SCAN", "program": "our DFT code", "energy_above_hull_meV_per_atom": 0, "magnetic_order": "none"}, "notes_on_the_results": {"notes": ["Within 1.5 eV of the Fermi level the density of states, per eV and atom and averaged over about 0.1 eV, is highest (1.77) at −0.80 eV. It stays above half of that from −1.28 to −0.53 eV. Within 1.5 eV of the Fermi level it is lowest (0.12) at the lower end of that range."]}, "run_times": {"this_property": ["Our DFT code, r²SCAN single point with density of states (9 atoms, 324 k-points, 1,700-point k-mesh for the density of states): 34 s on 16 vCPUs (AMD EPYC)."]}}